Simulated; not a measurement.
{"formula": "Cu2ZnSiSe4", "space_group": "I-4", "property": "second-order optical susceptibility", "method": {"name": "r²SCAN perturbation theory to third order, for the electrons at low frequency with the ions held", "program": "The DFT code, with our own scripts for the figures over directions", "known_error": "In our tests on CdTe, ZnGeP₂, GaAs and ZnO, whose gaps in r²SCAN are under 1.5 eV, the largest entries were 1.2, 1.2, 1.35 and 3.2 times those measured with infrared light (ZnO's by Zu et al., arXiv:2304.14532), and a smaller entry was far rougher."}, "notes": ["The response has local fields but no excitons, and keeps r²SCAN's own gap, which is about 1.1 eV on its k-mesh, though a mesh can miss the band edges.", "d is half of χ⁽²⁾, in Voigt's notation with x, y and z along a, b and c. Symmetry, and Kleinman's at low frequency, gives the entries that aren't listed, and all change sign in the inverted crystal.", "A powder's d is Kurtz and Perry's root mean square over orientations, which ignores phase matching. The largest d is a size, without its sign.", "Copper's filled 3d levels lie too high in r²SCAN, which often makes the gap far too narrow, so the electrons' response may be several times too large.", "The remaining notes are on the crystal's structure and ground state.", "r²SCAN puts Cu's and Ag's filled d levels too high, so such a compound's gap is typically 0.6 to 1.1 eV too narrow, and can close."], "values": {"powder_d_pm_per_V": 29.5, "largest_d_with_pump_and_harmonic_polarised_alike_pm_per_V": 40.3, "light_polarised_for_that_d": "at θ = 55° from z and φ = 24° from x", "d_pm_per_V": {"d14": -26.1, "d31": -23.2}, "refractive_indices_for_light_polarised": {"across c": 2.895, "along c": 2.885}, "miller_ratio_pm_per_V": 0.074}, "structure": {"cell": {"a": 5.56, "c": 10.938}, "sites": [["Cu", "2a", 0, 0, 0], ["Cu", "2c", 0, 0.5, 0.25], ["Zn", "2b", 0, 0, 0.5], ["Si", "2d", 0, 0.5, 0.75], ["Se", "8g", 0.2368, 0.2553, 0.8709]], "relaxed_in": "r²SCAN", "starting_structure": "a calculated one from the Materials Project"}, "ground_state": {"method": "r²SCAN", "program": "dft", "energy_above_hull_meV_per_atom": 0, "magnetic_order": "none"}, "notes_on_the_results": {"notes": ["Miller's ratio is the powder's d over the cube of the mean linear susceptibility. The run bounds its own numerical error at 0.01 pm/V in an entry of d."]}, "run_times": {"this_property": ["r²SCAN DFPT Raman tensors and χ⁽²⁾ with their ground state (8 atoms, 4×4×4 k-mesh, 10×10×10 k-mesh for the density and further k-points of its own for the field's response): 26 min on 16 vCPUs (AMD EPYC)."]}}